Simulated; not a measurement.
{"formula": "LaAu3F12", "space_group": "R-3c", "property": "band gap", "method": {"name": "HSE06, without phonons or spin–orbit coupling, but for the values that name the coupling", "program": "dft", "known_error": "In our one test on a compound with trivalent Cu, Ag or Au, the mixed-valent AgO, HSE06's gap was a few tenths of an eV narrower than the measured one, though it often overstates other metals' gaps between d levels."}, "notes": ["If this gap lies between the filled and the empty d levels of Au, excitations within that shell can absorb light far below it.", "The change that spin–orbit coupling makes to the gap is from HSE06 made self-consistent with it.", "HSE06's band edges weren't searched for again with the coupling, so its gap with that may really be narrower."], "caution": "The crystal's structure or ground state is in some doubt; see the notes after the results.", "values": {"band_gap_eV": 4.52, "gap_type": "direct", "valence_top_at": "Γ", "conduction_bottom_at": "Γ", "least_direct_gap_eV": 4.52, "band_gap_with_spin_orbit_eV": 4.4, "least_direct_gap_with_spin_orbit_eV": 4.4}, "structure": {"cell": {"a": 10.627, "c": 16.326}, "sites": [["La", "6a", 0, 0, 0.25], ["Au", "18e", 0.412, 0, 0.25], ["F", "18e", 0.2284, 0, 0.25], ["F", "18e", 0.5913, 0, 0.25], ["F", "36f", 0.0143, 0.1628, 0.8612]], "relaxed_in": "r²SCAN", "starting_structure": "a measured one from the Crystallography Open Database"}, "ground_state": {"method": "r²SCAN", "program": "dft", "energy_above_hull_meV_per_atom": 0, "band_gap_eV": 2.82, "band_gap_with_spin_orbit_eV": 2.69, "magnetic_order": "none"}, "notes_on_the_results": {"notes": ["In hindsight, the test on AgO probably shows no error of HSE06's.", "The remaining notes are on the crystal's structure and ground state.", "The ground state's band edges weren't searched for again with spin–orbit coupling, so its gap with that may be too wide."]}, "run_times": {"this_property": ["HSE06 single point with band energies, 2 runs (32 atoms): 21 s (9 k-points, bands at 1 k-point) and 66 s (3×3×3 k-mesh, bands at 5 k-points) on 16 vCPUs (AMD EPYC).", "HSE06+SOC single point with band energies (32 atoms, 9 k-points, bands at 1 k-point): 98 s on 32 vCPUs (AMD EPYC).", "Together these used 75 vCPU-minutes."]}}